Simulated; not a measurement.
{"formula": "K3Sr2SbO6", "space_group": "C2/m", "property": "refractive index and optical absorption", "method": {"name": "r²SCAN by independent particles, moved to HSE06's gap, without excitons, local fields, phonons or spin–orbit coupling", "program": "dft", "known_error": "In our tests on 54 crystals with direct gaps over 1.2 eV, it missed the refractive index measured below the gap by 3% on average, while Abbe numbers were about a quarter too high, and absorption near the edge was often only half the measured."}, "notes": ["If p, d or f levels of Sb form a band edge, spin–orbit coupling mixes them, which can brighten a weak or forbidden transition, though not one that parity forbids.", "The remaining notes are on the crystal's structure and ground state.", "The gap in r²SCAN is typically 20 to 30% too narrow, by our tests."], "values": {"refractive_index_at_long_wavelengths": 1.75, "electronic_permittivity": 3.07, "refractive_index_at_589_nm": 1.78, "refractive_index_at_589_nm_by_polarisation": {"nearly perpendicular to the ab plane": 1.76, "at 3° from a": 1.79, "along b": 1.79}, "birefringence_at_long_wavelengths": 0.029, "birefringence_at_589_nm": 0.031, "abbe_number": 36, "onset_of_direct_absorption_at_1_per_μm_eV": 4.4, "onset_above_band_gap_eV": 0.39, "onset_of_direct_absorption_at_10_per_μm_eV": 5.15, "direct_absorption_at_589_nm_per_μm": 0, "efficiency_of_an_ideal_solar_cell_0.5_μm_thick_by_direct_absorption_percent": 0.0}, "structure": {"cell": {"a": 6.126, "b": 10.603, "c": 6.474, "beta": 108.59}, "sites": [["K", "2a", 0, 0, 0], ["K", "4g", 0, 0.3359, 0], ["Sr", "4h", 0, 0.1669, 0.5], ["Sb", "2d", 0, 0.5, 0.5], ["O", "4i", 0.287, 0, 0.6869], ["O", "8j", 0.2011, 0.362, 0.6889]], "relaxed_in": "r²SCAN", "starting_structure": "a calculated one from the Alexandria database"}, "ground_state": {"method": "r²SCAN", "program": "dft", "energy_above_hull_meV_per_atom": 0, "magnetic_order": "none"}, "notes_on_the_results": {"notes": ["Every transition is moved up by 1.02 eV, which makes the least direct gap 4.02 eV, as in HSE06. That is also its band gap, to within 0.02 eV.", "The transition across r²SCAN's least direct gap, at Γ, is forbidden or nearly so: its Kane energy 2|p|²/m is under 0.01 eV. The first transition at that point whose mean Kane energy is 1 eV or more lies 0.40 eV higher.", "Direct absorption that is under 1 per μm, but can still matter in a thick piece, begins at the least direct gap of 4.02 eV.", "The polarisations' onsets lie close together: their spread, from where one reaches 1 per μm to where all do, is 0.04 eV.", "Up to 11 eV, the mean ε₂, smoothed by 0.1 eV, has peaks of 1.3 at 5.8 eV, 5.3 at 9.0 eV and 4.2 at 10.0 eV.", "The onsets share the error of HSE06's gap. In our tests on crystals other than halides to which it gave 4 to 6 eV, HSE06 missed 14 measured band gaps by 0.4 eV on average, nearly always too narrow, and 28 edges of absorption by as much, either way."]}, "run_times": {"this_property": ["HSE06 single point with band energies (12 atoms, 45 k-points, bands at 8 k-points): 31 s on 16 vCPUs (AMD EPYC).", "r²SCAN single point with independent-particle optics (12 atoms, 100 k-points, 100 bands, k·p interpolation between the k-points): 76 s on 4 vCPUs (Intel Xeon).", "r²SCAN single point with independent-particle optics (12 atoms, 100 k-points, 1 k-point for the optics, 31 empty bands): 26 s on 4 vCPUs (Intel Xeon).", "Together these used 15 vCPU-minutes."]}}